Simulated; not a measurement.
{"formula": "Tl3TeO3F3", "space_group": "R3m", "property": "refractive index and optical absorption", "method": {"name": "r²SCAN by independent particles, moved to HSE06's gap, without excitons, local fields, phonons or spin–orbit coupling", "program": "dft", "known_error": "In our tests on 54 crystals with direct gaps over 1.2 eV, it missed the refractive index measured below the gap by 3% on average, while Abbe numbers were about a quarter too high, and absorption near the edge was often only half the measured."}, "notes": ["If p, d or f levels of Tl and Te form a band edge, spin–orbit coupling mixes them, which can shrink the spread between polarisations.", "The onsets share the error of HSE06's gap. In our tests on 150 semiconductors to which it gave 1 to 4 eV, HSE06 missed the measured gap by 0.3 eV on average, and was up to about 1 eV too narrow in ionic ones.", "In our tests on five halides of Tl or Pb, HSE06's gap with the coupling was 0.4 to 1.0 eV narrower than the measured one.", "Coordinates of k are in the reciprocal axes of the conventional cell.", "The remaining notes are on the crystal's structure and ground state.", "The gap in r²SCAN is typically 20 to 30% too narrow, by our tests."], "caution": "Some of these results are doubtful; see the notes after them.", "structure": {"cell": {"a": 6.131, "c": 17.863}, "sites": [["Tl", "3a", 0, 0, 0], ["Tl", "3a", 0, 0, 0.2087], ["Tl", "3a", 0, 0, 0.4602], ["Te", "3a", 0, 0, 0.7297], ["O", "9b", 0.1566, 0.8434, 0.7752], ["F", "9b", 0.1955, 0.8045, 0.3218]], "relaxed_in": "r²SCAN", "starting_structure": "a calculated one, made by putting other elements into a structure from the Materials Project or the Crystallography Open Database and relaxing it with the learned potential PET-OMat"}, "values": {"refractive_index_at_long_wavelengths": 1.94, "electronic_permittivity": 3.77, "refractive_index_at_589_nm": 2.0, "refractive_index_at_589_nm_by_polarisation": {"across c": 2.02, "along c": 1.98}, "birefringence_at_long_wavelengths": 0.032, "birefringence_at_589_nm": 0.033, "abbe_number": 20, "onset_of_direct_absorption_at_1_per_μm_eV": 4.09, "onset_above_band_gap_eV": 0.11, "onset_of_direct_absorption_at_10_per_μm_eV": 4.22, "direct_absorption_at_589_nm_per_μm": 0, "efficiency_of_an_ideal_solar_cell_0.5_μm_thick_by_direct_absorption_percent": 0.0}, "ground_state": {"method": "r²SCAN", "program": "dft", "energy_above_hull_meV_per_atom": 31, "magnetic_order": "none"}, "notes_on_the_results": {"notes": ["Every transition is moved up by 0.78 eV, which makes the least direct gap 4.09 eV, as in HSE06. The band gap in HSE06 is 3.97 eV, and without phonons nothing is absorbed between the two.", "The transition across r²SCAN's least direct gap, at the zone-boundary point k = (0, 0, 1.5), is allowed: its Kane energy 2|p|²/m is 1.65 eV, as a mean over polarisations (0.00 across c and 5.0 along c).", "Some polarisation reaches 1 per μm at 4.09 eV, and at 4.21 eV all of them do, a spread of 0.13 eV. By axis, it is first reached at 4.21 eV across c and 4.09 eV along c.", "Up to 11 eV, the mean ε₂, smoothed by 0.1 eV, has peaks of 4.1 at 4.6 eV, 4.8 at 6.9 eV, 5.2 at 7.7 eV and 3.9 at 9.9 eV.", "Spin–orbit coupling, which is left out, narrows the least direct gap by 0.07 eV, and may move the onsets by as much.", "The remaining notes are on the crystal's structure and ground state.", "The crystal's relaxation began in space group R3 with 10 atoms in the primitive cell, and ended within 0.03 Å of the higher symmetry of space group R3m."]}, "run_times": {"this_property": ["HSE06 single point with band energies (10 atoms, 3×3×3 k-mesh, bands at 6 k-points): 27 s on 16 vCPUs (Intel Xeon).", "r²SCAN single point with independent-particle optics (10 atoms, 108 k-points, 86 bands, k·p interpolation between the k-points): 72 s on 4 vCPUs (Intel Xeon).", "r²SCAN single point with independent-particle optics (10 atoms, 108 k-points, 1 k-point for the optics, 19 empty bands): 26 s on 4 vCPUs (Intel Xeon).", "Together these used 14 vCPU-minutes."]}}